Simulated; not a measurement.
{"formula": "K2NaFeF6", "space_group": "Fm-3m", "property": "relaxed structure and formation energy", "method": {"name": "r²SCAN+U (U = 2.5 eV on Fe)", "program": "dft", "known_error": "On oxides and halides with a U in our tests, it missed measured formation enthalpies by 0.03 eV per atom and volumes by 1% on average. Its competing phases and elements may have used any of our builds. Put on one zero, their energies agreed within 0.13 meV per atom in nine of ten, but about one magnetic run in fifty ended in another state."}, "notes": ["The hull is built from a list of measured and predicted phases of these elements, in the same method. Most of those were relaxed by a learned potential and then loosely by DFT, which in a few left the potential's cell as it was.", "The energies of the metals with a U, and of O₂, F₂ and Cl₂, each have a shift that is fitted to measured formation enthalpies.", "In our tests on fluorides of Cr and Co, the method favoured the metal's higher valence by about 0.2 eV per metal atom, which bears on the energy above the hull.", "The formation energy is relative to bcc K, bcc Na, Fe's fitted energy and F₂'s fitted energy.", "Our list of phases has no other structure of this formula, so none was compared.", "Its gap is called direct or indirect in the zone of the magnetic cell, which is twice as large as the crystal's primitive cell and folds its bands.", "In our tests on five chlorides and bromides, the gap in r²SCAN with a U was up to 1.5 eV too narrow. We have tested no fluoride, whose gap may be several eV too narrow.", "r²SCAN+U can choose the wrong magnetic order, or give one to a crystal that really has none."], "caution": "Some of these results are doubtful; see the notes after them.", "structure": {"cell": {"a": 8.293}, "sites": [["K", "8c", 0.25, 0.25, 0.25], ["Na", "4a", 0, 0, 0], ["Fe", "4b", 0.5, 0.5, 0.5], ["F", "24e", 0.2666, 0, 0]], "relaxed_in": "r²SCAN+U (U = 2.5 eV on Fe)", "before_relaxation": {"source": "a calculated one from the Materials Project", "space_group": "Fm-3m", "cell": {"a": 8.457}, "sites": [["K", "8c", 0.25, 0.25, 0.25], ["Na", "4a", 0, 0, 0], ["Fe", "4b", 0.5, 0.5, 0.5], ["F", "24e", 0.2683, 0, 0]]}}, "values": {"formation_energy_eV_per_atom": -2.97, "energy_above_hull_meV_per_atom": 0, "band_gap_eV": 3.95, "gap_is_direct": true, "least_direct_gap_eV": 3.95, "density_g_per_cm3": 3.16, "volume_Å3_per_atom": 14.26, "magnetic_order": "antiferromagnetic", "kind_of_order_is_decided_in_this_method": true, "net_moment_μB_per_formula_unit": 0.0, "dimensions_of_bonding": 3, "is_polar": false, "nearest_neighbours_Å": {"Fe–F": 1.94, "Na–F": 2.21, "K–F": 2.94}, "neighbours": {"K": "12 F at 2.94 Å [KF₁₂ cuboctahedron]", "Na": "6 F at 2.21 Å [NaF₆ octahedron]", "Fe": "6 F at 1.94 Å [FeF₆ octahedron]", "F": "1 Fe at 1.94 Å, 1 Na at 2.21 Å and 4 K at 2.94 Å"}, "shortest_distances_of_other_pairs_Å": {"K–Na": 3.59, "K–Fe": 3.59}, "lowest_mixture_of_other_formulas": [{"formula": "K2FeF5", "space_group": "C2/m", "share_of_atoms": 0.8, "formation_energy_eV_per_atom": -2.925, "structure_is_from": "the Materials Project"}, {"formula": "NaF", "space_group": "Fm-3m", "share_of_atoms": 0.2, "formation_energy_eV_per_atom": -2.962, "structure_is_from": "the Materials Project"}], "energy_above_that_mixture_meV_per_atom": -37}, "notes_on_the_results": {"notes": ["A learned potential took the relaxation's first steps, and DFT finished it. Its relaxation looked for no distortion of lower symmetry, except any that an order of spins or orbitals brings. A separate calculation of its harmonic phonons, in the same method, gave an imaginary mode. That may mean that the crystal would distort at 0 K, but in a metal or a magnet it can also be only an error of that calculation. These values are for the structure as given.", "The lowest orders that were compared lie within 1 meV per magnetic atom of each other, so in this method the crystal would order only below about 10 K, if at all, unless other pairs of spins couple more strongly.", "Through its 6 F, Na shares corners with 6 Fe. Through its 6 F, Fe shares corners with 6 Na. That count leaves out K.", "The relaxed crystal is itself among the listed phases, one from the Materials Project, and the Materials Project or the COD lists a sample in its space group.", "Occupations of the d shells' natural orbitals, out of 1 for each spin, with U = 2.5 eV on Fe: Fe, majority 1.00 × 3, 0.99 × 2 and minority 0.21 × 2, 0.08 × 3."]}, "run_times": {"relaxation_and_ground_state": ["r²SCAN+U single point, 7 runs (spin-polarised): from 6 s (10 atoms, 4×4×4 k-mesh) to 13 s (10 atoms, 432 k-points) on 4 vCPUs (AMD EPYC), summing to 67 s.", "r²SCAN+U single point (20 atoms, 216 k-points, spin-polarised): 11 s on 16 vCPUs (AMD EPYC).", "r²SCAN+U relaxation (10 atoms, 4×4×4 k-mesh, spin-polarised, 5 steps): 11 s on 4 vCPUs (AMD EPYC).", "r²SCAN+U single point (10 atoms, 4×4×4 k-mesh, light settings): 5 s on 4 vCPUs (AMD EPYC).", "r²SCAN+U single point with band energies, 2 runs (20 atoms, 216 k-points, spin-polarised): 13 s (bands at 21 k-points) and 18 s (bands at 65 k-points) on 16 vCPUs (AMD EPYC).", "Together these used 17 vCPU-minutes."]}}